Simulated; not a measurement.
{"formula": "La2Ir2Ag", "space_group": "Immm", "property": "Mössbauer parameters", "of": {"nucleus": "193Ir"}, "method": {"name": "r²SCAN", "program": "dft", "known_error": "These runs use's own PAW data, which differ from the ground state's."}, "notes": ["Spin–orbit coupling is left out, which can move the gradients at and beside Ir. In our tests it moved some heavy elements' by next to nothing, and Bi's in Bi₂Se₃ by over half."], "structure": {"cell": {"a": 4.585, "b": 5.909, "c": 8.411}, "sites": [["La", "4i", 0, 0, 0.2925], ["Ir", "4g", 0, 0.278, 0], ["Ag", "2b", 0, 0.5, 0.5]], "relaxed_in": "r²SCAN", "starting_structure": "a calculated one from the Alexandria database"}, "values": {"sites": {"Ir": {"isomer_shift_mm_per_s": 1.68, "quadrupole_splitting_mm_per_s": 4.75, "Vzz_1e21_V_per_m2": 28.4, "asymmetry": 0.73, "Vzz_axis": "along c"}}}, "ground_state": {"method": "r²SCAN", "program": "dft", "energy_above_hull_meV_per_atom": 57, "magnetic_order": "none"}, "notes_on_the_results": {"notes": ["The parameters are for atoms at rest. Velocities are for the γ ray of 73 keV. The splitting has the sign of eQVzz, for the ground level's tabulated quadrupole moment Q of +751 mb (Stone, IAEA, INDC(NDS)-0833, 2021).", "By Löwdin's projections in the DFT code, Ir's d orbitals hold 8.14 electrons, and dxy + dx²−y² − (dxz + dyz)/2 − dz² is −0.09, with z along the axis of Vzz. These counts move charge from anions to cations, so they compare only between sites with like neighbours, and to about 0.03 electron. A positive imbalance makes Vzz more positive, but uneven p orbitals, which aren't counted, often outweigh it.", "The isomer shift is against Ir metal, from the density at the nucleus by a straight line that is fitted to the measured shifts of 7 sites. So few sites make the known error itself unsure, and five of them are complex ions, which we calculated in salts of our own choice."]}, "run_times": {"this_property": ["r²SCAN single point with electric field gradients (5 atoms, 3,456 k-points): 91 s on 4 vCPUs (Intel Xeon).", "r²SCAN single point with electric field gradients on a coarser k-mesh as a check (5 atoms, 1,600 k-points): 1.7 min on 4 vCPUs (Intel Xeon).", "r²SCAN single point (5 atoms, 756 k-points): 22 s on 4 vCPUs (AMD EPYC).", "Together these used 14 vCPU-minutes."]}}